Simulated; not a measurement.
{"formula": "Li2O2", "space_group": "C2/m", "property": "spin–orbit splittings at the band edges", "method": {"name": "r²SCAN with spin–orbit coupling", "program": "dft", "known_error": "In our tests on 11 semiconductors with no atom heavier than tellurium, r²SCAN's split-off energies were typically 5% under the measured ones (in Carrier and Wei, arXiv:cond-mat/0403409), while its gaps are usually too narrow, and its spin splittings have had only one test against measurement (Sakano et al., arXiv:1205.3005)."}, "notes": ["The bands, and so the gap, were made self-consistent with spin–orbit coupling, with no atom moved.", "The crystal has an inversion, which with time reversal keeps every level twofold, so no band's spins are split.", "Coordinates of k are in the reciprocal axes of the conventional cell.", "The remaining notes are on the crystal's structure and ground state.", "The gap in r²SCAN is typically 20 to 30% too narrow, by our tests."], "caution": "The crystal's structure or ground state is in some doubt; see the notes after the results.", "structure": {"cell": {"a": 5.631, "b": 3.473, "c": 3.885, "beta": 112.48}, "sites": [["Li", "4i", 0.2167, 0, 0.2509], ["O", "4i", 0.1133, 0, 0.6837]], "relaxed_in": "r²SCAN", "starting_structure": "a calculated one from the Alexandria database"}, "values": {"r²SCAN_gap_without_the_coupling_eV": 3.28, "r²SCAN_gap_with_the_coupling_eV": 3.28, "valence_top_at": "zone-boundary point k = (1, 0, 0)", "conduction_bottom_at": "zone-boundary point k = (0, 0, 0.5)", "valence_spin_splitting_meV": 0, "valence_spin_splitting_coefficient_α_eV_Å": 0, "conduction_spin_splitting_meV": 0, "conduction_spin_splitting_coefficient_α_eV_Å": 0}, "measured": ["Measured on Li2O2 (P63/mmc): optical gap 3.0 eV (powder, 295 K, UV/Vis diffuse reflectance)."], "ground_state": {"method": "r²SCAN", "program": "dft", "energy_above_hull_meV_per_atom": 22, "magnetic_order": "none"}, "notes_on_the_results": {"notes": ["Without the coupling, neither edge is a threefold level that lies clear of the other bands, so no split-off energy is given.", "The remaining notes are on the crystal's structure and ground state.", "The crystal lies 22 meV per atom above another structure of this formula, one from the Materials Project in space group P6_3/mmc."]}, "run_times": {"this_property": ["r²SCAN+SOC single point with band energies (4 atoms, 245 k-points, with a search for the band edges over many further k-points): 9 s on 4 vCPUs (AMD EPYC)."]}}